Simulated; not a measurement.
{"material": "amorphous SiO₂/largely crystalline HfO₂ with an oxide layer of 50% Ac and 50% Ce, at 3.6×10¹⁴ cations/cm²", "family": "thinner and thicker dipole layers between amorphous silica and largely crystalline hafnia", "design": {"dopant": "Ce", "codopant": "Ac", "share": 50, "cations": 4}, "added_cations_1e14_per_cm2": {"Ac": 1.81, "Ce": 1.81}, "method": "Learned potentials made this structure. NEP89 quenched the two films, and PET-MAD relaxed them, and then, with every mass set to 25 u, melted the middle of the stack at 5000 K, held it at 3200 K for 4.5 ps, cooled it to 1400 K in 9 ps and then to 100 K, and relaxed it. r²SCAN at 500 eV (PAW, Γ point, dipole correction) then relaxed it for up to 12 steps, towards 0.12 eV/Å. Atoms tagged 0 stayed where the potentials put them, and those tagged 2 moved as one body. The undoped stacks' and crystalline oxides' values were calculated beforehand in the DFT code, with the same PAW files. A threshold shift is the vacuum step of a blank, which is the same stack with a layer of HfO₂, less this stack's. The blank's layer has as many cations as this one. What HSE06 adds to the blank is taken from a blank with eight. No cell was tested for whether bonds still join the silica to the hafnia.", "check_against_measurements": "At this dose the method failed its check. With La, Al and Y, mean shifts from the blank were 0.165 V off, where predicting no shift gives 0.166, though the three came out in the measured order. From the stack with no layer, which wasn't the check's zero, they were 0.05 V off. The measured values were interpolated or scaled from other doses, and the other elements and quantities are unchecked at this one. No measured shift was compared for Ac. No measured shift was compared for Ce.", "limits": "There is no silicon channel, gate metal or fixed charge, and the layer was put at the interface by hand. The potentials have no explicit long-range electrostatics. PET-MAD's energies favour large dipoles more than r²SCAN's do, so it probably exaggerates differences between layers. The slab's free faces can set its gap. The melt's height is fixed by an assumed volume for each oxide, which the added thickness mostly repeats.", "note": "This is one small glass. Its step scatters from glass to glass by 0.6 to 1.2 V, depending on the layer, so only the mean of many is a prediction. A state's shares are as the DFT code divides it among the atoms, and another division would give other shares.", "zero_of_the_shifts": "The blank only adds HfO₂ to HfO₂, which should shift nothing, yet its vacuum step lies 0.21 ± 0.05 V from that of the stack with no layer, for an unknown cause. So the zero of these shifts is unsure by about that much, and those from the blank were mostly more negative than the measured ones.", "threshold_shift_of_all_cells_V": {"mean": -0.385, "standard_error": 0.079, "cells": 124, "mean_from_the_stack_with_no_layer": -0.179}, "r2SCAN": {"vacuum_step_hafnia_less_silica_eV": -0.93, "slab_gap_eV": 1.806, "highest_filled_state_shares": {"O": 0.94, "Si": 0.0, "Hf": 0.06, "Ce": 0.01, "Ac": 0.0}, "lowest_empty_state_shares": {"O": 0.05, "Si": 0.0, "Hf": 0.0, "Ce": 0.94, "Ac": 0.0}, "threshold_shift_V": -0.342, "largest_force_left_eV_per_angstrom": 0.119, "dopants": {"Ac": {"effective_coordination_number": 5.71, "oxygen_bond_angstrom": 2.555, "share_of_its_oxygens_on_Si": 0.38, "share_of_its_oxygens_on_Hf": 0.85}, "Ce": {"effective_coordination_number": 4.45, "oxygen_bond_angstrom": 2.205, "share_of_its_oxygens_on_Si": 0.4, "share_of_its_oxygens_on_Hf": 0.8}}, "Si_O_Si_bridges": 42, "oxygens_on_one_Si": 12, "O_O_bonds": 0}, "structure_from_the_learned_potentials": {"cell_angstrom": [10.5, 10.5, 28.0], "elements": "O Si O O O Si Si Si Si O O Si O O O O Si O O O O O O Si O Si O O O O O Si O O O O Si O O Si O O Si O Si Si O O O Si Si Si Si O Si Si O Si O O O Si Si O O O O O O O O O O Hf O O O Hf Hf Hf O O O Hf O O O O Hf Hf Hf Hf O Hf Hf O O O O O Hf Hf O O O Hf Hf Hf O O O O O O O Hf O O O O O O O Hf O O Hf Hf Hf O O Hf O O O O Hf O O O O O O Hf O Ce Ce Ac O O O O O O Ac", "tags": "10011101111111000001100011010111011110101011100001010001110100000111000122221112212121111111212211222121222122221112111221121212211122112211221211111111111", "positions_angstrom": [[4.578, 9.188, 11.967], [4.524, 10.298, 5.869], [1.972, 4.996, 6.415], [5.172, 7.145, 15.797], [3.758, 4.382, 11.244], [7.302, 1.507, 12.416], [3.104, 3.962, 6.985], [1.886, 10.075, 17.277], [5.972, 9.393, 11.134], [0.957, 8.156, 10.552], [0.392, 7.115, 13.085], [1.44, 7.827, 12.08], [7.362, 1.069, 13.988], [7.255, 5.337, 10.795], [4.598, 0.019, 7.507], [3.506, 0.895, 5.206], [0.924, 6.164, 6.88], [7.426, 4.479, 6.262], [9.435, 8.549, 8.579], [2.713, 6.732, 11.981], [3.075, 10.417, 9.74], [1.912, 10.171, 6.811], [0.801, 6.593, 8.449], [9.848, 1.529, 6.213], [6.937, 3.715, 14.735], [7.673, 6.913, 10.439], [3.828, 8.836, 5.645], [0.695, 0.767, 10.846], [4.62, 3.964, 6.318], [6.528, 2.928, 12.294], [2.534, 2.428, 9.854], [10.403, 7.539, 9.463], [3.237, 8.404, 8.164], [4.529, 2.781, 13.975], [6.57, 0.322, 11.548], [6.976, 8.094, 11.319], [3.455, 10.125, 12.788], [7.57, 10.186, 7.462], [6.474, 8.916, 14.088], [2.565, 8.672, 6.689], [9.541, 9.666, 12.349], [9.697, 3.078, 6.62], [5.77, 3.681, 13.559], [4.118, 10.27, 14.235], [2.436, 5.101, 11.979], [2.15, 1.126, 6.089], [9.974, 0.565, 7.526], [9.91, 5.659, 6.496], [6.497, 2.114, 6.849], [2.821, 4.012, 9.92], [7.138, 0.727, 6.279], [9.66, 0.36, 11.278], [8.919, 4.444, 6.968], [8.658, 4.427, 8.586], [4.135, 9.626, 8.792], [7.264, 5.056, 9.168], [5.487, 9.292, 9.596], [2.273, 1.027, 10.602], [6.092, 4.233, 8.464], [2.166, 9.133, 12.738], [2.488, 2.455, 6.985], [8.942, 10.105, 8.344], [6.124, 3.7, 6.921], [1.508, 7.546, 6.206], [8.492, 1.073, 5.434], [7.192, 6.698, 8.871], [8.838, 0.136, 9.867], [9.287, 6.91, 10.478], [3.309, 4.565, 8.45], [6.03, 0.002, 5.333], [0.724, 1.404, 5.356], [1.516, 4.755, 10.633], [3.782, 2.783, 20.976], [5.533, 3.9, 21.258], [0.286, 5.31, 20.776], [5.526, 5.271, 22.726], [1.789, 4.026, 19.136], [7.339, 10.48, 18.447], [7.671, 5.274, 18.72], [7.285, 1.317, 22.367], [7.283, 0.06, 20.785], [4.769, 4.372, 16.566], [2.031, 0.02, 22.739], [6.486, 5.537, 15.719], [7.28, 8.034, 20.968], [3.804, 6.723, 18.403], [6.684, 6.659, 17.706], [0.904, 8.911, 17.77], [5.059, 7.998, 17.661], [4.069, 0.674, 18.716], [1.085, 6.046, 14.833], [0.309, 4.678, 17.703], [3.771, 5.311, 20.776], [5.823, 2.785, 17.413], [9.036, 3.898, 21.26], [9.029, 5.273, 22.727], [3.453, 9.561, 17.518], [5.682, 4.222, 19.066], [9.038, 0.021, 22.737], [5.533, 0.021, 22.74], [5.53, 9.151, 21.267], [3.595, 4.79, 18.334], [3.78, 0.059, 20.783], [5.508, 9.363, 19.188], [0.285, 2.784, 20.978], [3.776, 6.562, 22.361], [2.033, 3.901, 21.264], [0.202, 1.83, 19.036], [0.284, 0.061, 20.779], [0.279, 8.035, 20.971], [5.536, 2.464, 22.787], [2.025, 7.714, 22.791], [10.386, 7.388, 15.64], [7.485, 4.145, 17.071], [3.754, 2.604, 18.143], [3.784, 1.314, 22.367], [8.855, 1.658, 11.926], [0.32, 2.67, 17.25], [2.774, 7.12, 14.754], [2.035, 2.463, 22.794], [5.531, 7.711, 22.789], [4.737, 1.26, 16.418], [2.076, 5.11, 16.782], [7.278, 6.564, 22.356], [7.251, 1.378, 16.7], [7.276, 5.31, 20.772], [6.011, 0.08, 15.218], [9.031, 9.152, 21.263], [0.285, 1.312, 22.367], [7.882, 6.562, 14.777], [5.432, 5.314, 13.698], [9.638, 8.194, 17.369], [7.287, 2.784, 20.973], [9.026, 7.713, 22.788], [8.807, 9.408, 16.01], [1.887, 0.655, 18.615], [2.029, 9.152, 21.264], [3.778, 8.034, 20.977], [6.306, 9.509, 16.871], [9.261, 3.85, 19.145], [2.03, 5.272, 22.738], [9.034, 2.464, 22.794], [1.638, 0.437, 15.973], [0.279, 6.565, 22.361], [8.659, 8.986, 18.997], [4.526, 7.441, 13.827], [8.746, 8.346, 14.117], [8.936, 2.532, 15.523], [3.018, 1.007, 12.071], [9.05, 1.052, 18.666], [5.918, 1.427, 18.963], [10.295, 4.621, 15.678], [1.929, 4.627, 13.428], [9.442, 6.228, 18.061], [2.842, 2.538, 15.505]]}, "structure_after_r2SCAN": {"cell_angstrom": [10.5, 10.5, 28.0], "elements": "O Si O O O Si Si Si Si O O Si O O O O Si O O O O O O Si O Si O O O O O Si O O O O Si O O Si O O Si O Si Si O O O Si Si Si Si O Si Si O Si O O O Si Si O O O O O O O O O O Hf O O O Hf Hf Hf O O O Hf O O O O Hf Hf Hf Hf O Hf Hf O O O O O Hf Hf O O O Hf Hf Hf O O O O O O O Hf O O O O O O O Hf O O Hf Hf Hf O O Hf O O O O Hf O O O O O O Hf O Ce Ce Ac O O O O O O Ac", "tags": "10011101111111000001100011010111011110101011100001010001110100000111000122221112212121111111212211222121222122221112111221121212211122112211221211111111111", "positions_angstrom": [[4.651, 9.249, 11.899], [4.524, 10.298, 5.869], [1.972, 4.996, 6.415], [5.361, 7.164, 15.651], [3.87, 4.438, 11.177], [7.385, 1.561, 12.281], [3.104, 3.962, 6.985], [2.114, 10.087, 17.115], [6.036, 9.441, 11.059], [1.005, 8.198, 10.498], [0.53, 7.128, 13.004], [1.553, 7.86, 12.002], [7.457, 1.114, 13.84], [7.269, 5.374, 10.778], [4.598, 0.019, 7.507], [3.506, 0.895, 5.206], [0.924, 6.164, 6.88], [7.426, 4.479, 6.262], [9.435, 8.549, 8.579], [2.836, 6.79, 11.855], [3.104, 10.415, 9.747], [1.912, 10.171, 6.811], [0.801, 6.593, 8.449], [9.848, 1.529, 6.213], [7.072, 3.728, 14.588], [7.713, 6.932, 10.401], [3.828, 8.836, 5.645], [0.761, 0.826, 10.791], [4.62, 3.964, 6.318], [6.618, 2.976, 12.126], [2.641, 2.432, 9.834], [10.426, 7.557, 9.457], [3.237, 8.404, 8.164], [4.663, 2.813, 13.84], [6.64, 0.381, 11.414], [7.022, 8.133, 11.256], [3.53, 10.155, 12.755], [7.57, 10.186, 7.462], [6.627, 8.958, 13.961], [2.565, 8.672, 6.689], [9.643, 9.737, 12.303], [9.697, 3.078, 6.62], [5.896, 3.715, 13.419], [4.243, 10.257, 14.174], [2.566, 5.162, 11.925], [2.15, 1.126, 6.089], [9.974, 0.565, 7.526], [9.91, 5.659, 6.496], [6.497, 2.114, 6.849], [2.883, 4.014, 9.918], [7.138, 0.727, 6.279], [9.74, 0.414, 11.222], [8.919, 4.444, 6.968], [8.658, 4.427, 8.586], [4.135, 9.626, 8.792], [7.266, 5.066, 9.159], [5.515, 9.281, 9.539], [2.342, 1.052, 10.596], [6.092, 4.233, 8.464], [2.235, 9.186, 12.649], [2.488, 2.455, 6.985], [8.942, 10.105, 8.344], [6.124, 3.7, 6.921], [1.508, 7.546, 6.206], [8.492, 1.073, 5.434], [7.234, 6.704, 8.836], [8.879, 0.148, 9.852], [9.325, 6.927, 10.485], [3.309, 4.565, 8.45], [6.03, 0.002, 5.333], [0.724, 1.404, 5.356], [1.588, 4.742, 10.65], [4.026, 2.828, 20.8], [5.776, 3.945, 21.081], [0.529, 5.355, 20.6], [5.769, 5.316, 22.55], [2.029, 4.094, 18.977], [7.567, 10.519, 18.254], [7.893, 5.301, 18.55], [7.529, 1.362, 22.191], [7.527, 0.105, 20.609], [4.969, 4.421, 16.422], [2.275, 0.066, 22.563], [6.672, 5.553, 15.575], [7.524, 8.079, 20.792], [4.021, 6.78, 18.261], [6.916, 6.696, 17.538], [1.15, 8.924, 17.654], [5.289, 8.027, 17.515], [4.298, 0.723, 18.517], [1.298, 6.105, 14.779], [0.532, 4.725, 17.584], [4.014, 5.356, 20.6], [6.034, 2.825, 17.255], [9.28, 3.944, 21.084], [9.273, 5.318, 22.551], [3.676, 9.572, 17.357], [5.921, 4.276, 18.902], [9.282, 0.066, 22.561], [5.777, 0.066, 22.564], [5.774, 9.196, 21.091], [3.83, 4.85, 18.196], [4.023, 0.104, 20.607], [5.756, 9.39, 19.02], [0.529, 2.829, 20.802], [4.02, 6.607, 22.185], [2.277, 3.946, 21.088], [0.423, 1.855, 18.861], [0.528, 0.106, 20.603], [0.522, 8.08, 20.795], [5.78, 2.509, 22.611], [2.269, 7.759, 22.615], [10.554, 7.446, 15.517], [7.702, 4.175, 16.903], [3.978, 2.67, 18.021], [4.028, 1.359, 22.191], [8.946, 1.727, 11.828], [0.59, 2.725, 17.092], [2.966, 7.228, 14.599], [2.279, 2.508, 22.618], [5.774, 7.756, 22.613], [4.889, 1.3, 16.311], [2.283, 5.216, 16.636], [7.521, 6.609, 22.18], [7.417, 1.408, 16.509], [7.519, 5.355, 20.596], [6.141, 0.139, 15.089], [9.274, 9.197, 21.087], [0.528, 1.358, 22.191], [8.03, 6.575, 14.581], [5.58, 5.349, 13.542], [9.875, 8.23, 17.279], [7.53, 2.83, 20.797], [9.27, 7.759, 22.612], [8.973, 9.438, 15.956], [2.12, 0.698, 18.424], [2.272, 9.197, 21.088], [4.022, 8.079, 20.801], [6.481, 9.555, 16.707], [9.494, 3.883, 18.971], [2.273, 5.317, 22.562], [9.278, 2.509, 22.618], [1.818, 0.421, 15.804], [0.522, 6.611, 22.185], [8.893, 9.05, 18.861], [4.75, 7.481, 13.69], [8.934, 8.39, 14.044], [9.148, 2.539, 15.372], [3.081, 1.046, 12.064], [9.285, 1.1, 18.408], [6.152, 1.461, 18.789], [10.504, 4.67, 15.568], [2.122, 4.698, 13.395], [9.659, 6.274, 17.935], [2.981, 2.637, 15.429]]}, "run_times": ["melt and quench of 2 cells with the learned potential PET-MAD, 64 runs (155 atoms): 1,849 to 4,348 s each on 4 vCPUs (AMD EPYC, Intel Xeon).", "r²SCAN relaxation, 128 runs (155 atoms): 403 to 8,822 s each on 16 vCPUs (AMD EPYC, Intel Xeon).", "HSE06 single point, 4 runs (155 atoms): 722 to 1,228 s each on 16 vCPUs (AMD EPYC, Intel Xeon)."]}